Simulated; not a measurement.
{"formula": "Ag2VO2(AsO4)", "space_group": "P-1", "property": "infrared spectrum", "method": {"name": "r²SCAN, from the harmonic vibrations at Γ and the Born charges", "program": "dft", "known_error": "In our tests of r²SCAN on 200 measured infrared and Raman lines of 41 crystals, half of the frequencies were within 1.6% and nine in ten within 7%, soft ones worst, but no intensity was compared with a measurement."}, "notes": ["By symmetry, the optical modes are 30Ag, seen in Raman spectra alone; and 27Au, seen in infrared spectra alone.", "Only a few kinds of bond are examined in naming a mode's motion, so it may also stretch others.", "The lines are at their harmonic, transverse frequencies. Stability away from Γ wasn't calculated. Intensities are areas, averaged over directions and for a mole of the formula as it's written. A relative one has the largest as 100, and is null where symmetry forbids the line. Only the main shares of the kinetic energy are given.", "The remaining notes are on the crystal's structure and ground state.", "r²SCAN puts Cu's and Ag's filled d levels too high, so such a compound's gap is typically 0.8 to 1.5 eV too narrow, and can close."], "caution": "The crystal's structure or ground state is in some doubt; see the notes after the results.", "values": {"infrared_active_lines": 27, "strongest_line_cm-1": 709, "its_intensity_km_per_mol": 1910, "total_intensity_km_per_mol": 7310, "highest_polar_longitudinal_frequency_cm-1": 967, "lines": [{"frequency_cm-1": 26, "symmetry": "Ag", "relative_intensity": null, "raman_active": true, "kinetic_energy": "Ag 97%"}, {"frequency_cm-1": 33, "symmetry": "Au", "relative_intensity": 1, "raman_active": false, "kinetic_energy": "Ag 78%"}, {"frequency_cm-1": 41, "symmetry": "Ag", "relative_intensity": null, "raman_active": true, "kinetic_energy": "Ag 95%"}, {"frequency_cm-1": 45, "symmetry": "Au", "relative_intensity": 1, "raman_active": false, "kinetic_energy": "Ag 87%"}, {"frequency_cm-1": 51, "symmetry": "Au", "relative_intensity": 2, "raman_active": false, "kinetic_energy": "Ag 58%, O 20%"}, {"frequency_cm-1": 52, "symmetry": "Ag", "relative_intensity": null, "raman_active": true, "kinetic_energy": "Ag 93%"}, {"frequency_cm-1": 53, "symmetry": "Ag", "relative_intensity": null, "raman_active": true, "kinetic_energy": "Ag 93%"}, {"frequency_cm-1": 63, "symmetry": "Au", "relative_intensity": 0, "raman_active": false, "kinetic_energy": "Ag 91%"}, {"frequency_cm-1": 66, "symmetry": "Ag", "relative_intensity": null, "raman_active": true, "kinetic_energy": "Ag 56%, O 30%"}, {"frequency_cm-1": 97, "symmetry": "Ag", "relative_intensity": null, "raman_active": true, "kinetic_energy": "Ag 47%, O 32%"}, {"frequency_cm-1": 115, "symmetry": "Ag", "relative_intensity": null, "raman_active": true, "kinetic_energy": "O 41%, Ag 35%, V 19%"}, {"frequency_cm-1": 116, "symmetry": "Au", "relative_intensity": 5, "raman_active": false, "kinetic_energy": "O 62%, Ag 26%"}, {"frequency_cm-1": 134, "symmetry": "Au", "relative_intensity": 4, "raman_active": false, "kinetic_energy": "O 60%, Ag 26%"}, {"frequency_cm-1": 142, "symmetry": "Ag", "relative_intensity": null, "raman_active": true, "kinetic_energy": "As 46%, O 32%, Ag 19%"}, {"frequency_cm-1": 153, "symmetry": "Ag", "relative_intensity": null, "raman_active": true, "kinetic_energy": "O 54%, V 24%"}, {"frequency_cm-1": 160, "symmetry": "Au", "relative_intensity": 2, "raman_active": false, "kinetic_energy": "O 52%, Ag 20%, As 17%"}, {"frequency_cm-1": 171, "symmetry": "Ag", "relative_intensity": null, "raman_active": true, "kinetic_energy": "O 58%, As 27%"}, {"frequency_cm-1": 174, "symmetry": "Ag", "relative_intensity": null, "raman_active": true, "kinetic_energy": "O 65%, As 30%"}, {"frequency_cm-1": 177, "symmetry": "Au", "relative_intensity": 4, "raman_active": false, "kinetic_energy": "O 55%, As 26%, Ag 15%"}, {"frequency_cm-1": 185, "symmetry": "Ag", "relative_intensity": null, "raman_active": true, "kinetic_energy": "V 49%, O 38%"}, {"frequency_cm-1": 187, "symmetry": "Au", "relative_intensity": 2, "raman_active": false, "kinetic_energy": "O 47%, V 28%, Ag 17%"}, {"frequency_cm-1": 209, "symmetry": "Ag", "relative_intensity": null, "raman_active": true, "kinetic_energy": "O 66%, As 18%, Ag 15%"}, {"frequency_cm-1": 220, "symmetry": "Au", "relative_intensity": 2, "raman_active": false, "kinetic_energy": "O 45%, As 29%, Ag 16%"}, {"frequency_cm-1": 223, "symmetry": "Ag", "relative_intensity": null, "raman_active": true, "kinetic_energy": "O 73%, Ag 16%"}, {"frequency_cm-1": 248, "symmetry": "Au", "relative_intensity": 0, "raman_active": false, "kinetic_energy": "O 92%"}, {"frequency_cm-1": 263, "symmetry": "Ag", "relative_intensity": null, "raman_active": true, "kinetic_energy": "O 87%"}, {"frequency_cm-1": 265, "symmetry": "Au", "relative_intensity": 3, "raman_active": false, "kinetic_energy": "O 64%, V 24%"}, {"frequency_cm-1": 304, "symmetry": "Ag", "relative_intensity": null, "raman_active": true, "kinetic_energy": "O 61%, V 24%"}, {"frequency_cm-1": 325, "symmetry": "Au", "relative_intensity": 28, "raman_active": false, "kinetic_energy": "O 73%, V 19%"}, {"frequency_cm-1": 332, "symmetry": "Au", "relative_intensity": 11, "raman_active": false, "kinetic_energy": "O 74%, As 17%"}, {"frequency_cm-1": 338, "symmetry": "Ag", "relative_intensity": null, "raman_active": true, "kinetic_energy": "O 74%, V 21%"}, {"frequency_cm-1": 351, "symmetry": "Au", "relative_intensity": 11, "raman_active": false, "kinetic_energy": "O 85%"}, {"frequency_cm-1": 361, "symmetry": "Au", "relative_intensity": 19, "raman_active": false, "kinetic_energy": "O 88%"}, {"frequency_cm-1": 377, "symmetry": "Ag", "relative_intensity": null, "raman_active": true, "kinetic_energy": "O 70%, V 22%"}, {"frequency_cm-1": 383, "symmetry": "Ag", "relative_intensity": null, "raman_active": true, "kinetic_energy": "O 93%"}, {"frequency_cm-1": 389, "symmetry": "Au", "relative_intensity": 3, "raman_active": false, "kinetic_energy": "O 96%"}, {"frequency_cm-1": 401, "symmetry": "Au", "relative_intensity": 25, "raman_active": false, "kinetic_energy": "O 86%"}, {"frequency_cm-1": 403, "symmetry": "Au", "relative_intensity": 7, "raman_active": false, "kinetic_energy": "O 79%, V 19%"}, {"frequency_cm-1": 409, "symmetry": "Ag", "relative_intensity": null, "raman_active": true, "kinetic_energy": "O 94%"}, {"frequency_cm-1": 415, "symmetry": "Ag", "relative_intensity": null, "raman_active": true, "kinetic_energy": "O 90%"}, {"frequency_cm-1": 438, "symmetry": "Ag", "relative_intensity": null, "raman_active": true, "kinetic_energy": "O 76%"}, {"frequency_cm-1": 448, "symmetry": "Ag", "relative_intensity": null, "raman_active": true, "kinetic_energy": "O 71%, V 17%"}, {"frequency_cm-1": 449, "symmetry": "Au", "relative_intensity": 1, "raman_active": false, "kinetic_energy": "O 58%, V 24%, As 17%"}, {"frequency_cm-1": 503, "symmetry": "Ag", "relative_intensity": null, "raman_active": true, "kinetic_energy": "O 83%"}, {"frequency_cm-1": 517, "symmetry": "Au", "relative_intensity": 16, "raman_active": false, "kinetic_energy": "O 78%"}, {"frequency_cm-1": 709, "symmetry": "Au", "relative_intensity": 100, "raman_active": false, "kinetic_energy": "O 78%, V 15%", "motion": "stretches V–O"}, {"frequency_cm-1": 749, "symmetry": "Ag", "relative_intensity": null, "raman_active": true, "kinetic_energy": "O 80%, As 17%", "motion": "stretches As–O"}, {"frequency_cm-1": 775, "symmetry": "Ag", "relative_intensity": null, "raman_active": true, "kinetic_energy": "O 81%, V 16%", "motion": "stretches V–O"}, {"frequency_cm-1": 779, "symmetry": "Ag", "relative_intensity": null, "raman_active": true, "kinetic_energy": "O 83%, As 16%", "motion": "stretches As–O"}, {"frequency_cm-1": 779, "symmetry": "Au", "relative_intensity": 75, "raman_active": false, "kinetic_energy": "O 84%, As 16%", "motion": "stretches As–O"}, {"frequency_cm-1": 785, "symmetry": "Au", "relative_intensity": 18, "raman_active": false, "kinetic_energy": "O 80%, As 18%", "motion": "stretches As–O"}, {"frequency_cm-1": 809, "symmetry": "Au", "relative_intensity": 9, "raman_active": false, "kinetic_energy": "O 92%", "motion": "stretches As–O"}, {"frequency_cm-1": 824, "symmetry": "Ag", "relative_intensity": null, "raman_active": true, "kinetic_energy": "O 82%, As 16%", "motion": "stretches As–O"}, {"frequency_cm-1": 853, "symmetry": "Ag", "relative_intensity": null, "raman_active": true, "kinetic_energy": "O 97%", "motion": "stretches As–O"}, {"frequency_cm-1": 870, "symmetry": "Au", "relative_intensity": 0, "raman_active": false, "kinetic_energy": "O 87%", "motion": "stretches As–O and V–O"}, {"frequency_cm-1": 935, "symmetry": "Au", "relative_intensity": 30, "raman_active": false, "kinetic_energy": "O 79%, V 20%", "motion": "stretches V–O"}, {"frequency_cm-1": 951, "symmetry": "Ag", "relative_intensity": null, "raman_active": true, "kinetic_energy": "O 75%, V 24%", "motion": "stretches V–O"}]}, "structure": {"cell": {"a": 6.424, "b": 6.376, "c": 7.098, "alpha": 92.69, "beta": 115.85, "gamma": 89.47}, "sites": [["Ag", "2i", 0.1098, 0.3851, 0.2106], ["Ag", "2i", 0.3136, 0.5956, 0.6514], ["V", "2i", 0.1196, 0.08, 0.7296], ["As", "2i", 0.3461, 0.8504, 0.1906], ["O", "2i", 0.0022, 0.7952, 0.4999], ["O", "2i", 0.1653, 0.9966, 0.2579], ["O", "2i", 0.2103, 0.2685, 0.9083], ["O", "2i", 0.2259, 0.8114, 0.926], ["O", "2i", 0.3963, 0.6191, 0.3075], ["O", "2i", 0.4075, 0.0053, 0.7201]], "relaxed_in": "r²SCAN", "starting_structure": "a calculated one from the Materials Project"}, "ground_state": {"method": "r²SCAN", "program": "dft", "energy_above_hull_meV_per_atom": 1, "magnetic_order": "none"}, "notes_on_the_results": {"notes": ["The Born charges, as means over directions and each element's atoms, are 1.28 for Ag, 4.60 for V, 4.09 for As and −1.88 for O. A line's dipole needn't follow from the mean Born charges, since their principal values run from 1.01 to 1.74 for Ag, from 2.77 to 5.64 for V, from 3.02 to 4.96 for As and from −4.24 to −0.67 for O.", "The remaining notes are on the crystal's structure and ground state.", "The crystal's relaxation moved far from the starting structure."]}, "run_times": {"this_property": ["r²SCAN DFPT Γ-point phonons, permittivity and Born charges with their ground state (20 atoms, 72 k-points, further k-points of its own for the field's response): 2.2 min on 16 vCPUs (AMD EPYC).", "r²SCAN DFPT Γ-point phonons with their ground state (20 atoms, 240 k-points): 4.2 min on 16 vCPUs (AMD EPYC).", "Together these used 1.7 vCPU-hours."]}}